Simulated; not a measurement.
{"formula": "Ba2PtSb3", "space_group": "Fmmm", "property": "Mössbauer parameters", "of": {"nucleus": "121Sb"}, "method": {"name": "r²SCAN+rVV10", "program": "dft", "known_error": "In our tests its isomer shifts missed 16 measured ones by 0.5 mm/s on average, and its quadrupole couplings missed 83 measured ones of various elements, three of them Sb's, by 10% in the median."}, "notes": ["The parameters are for atoms at rest. Velocities are for the γ ray of 37.13 keV. The coupling is eQVzz, for the ground level's tabulated quadrupole moment Q of −543 mb (Stone, IAEA, INDC(NDS)-0833, 2021). A site's number counts its element's sites in the structure's order.", "The isomer shift is against InSb, from the density at the nucleus by a straight line that is fitted to the measured shifts of 16 sites. In our tests that line put InSb itself at +0.47 mm/s, and not at zero. How well it ranks similar crystals hasn't been tested.", "Spin–orbit coupling is left out, which can move the gradients at and beside Pt and Sb. In our tests it moved some heavy elements' by next to nothing, and Bi's in Bi₂Se₃ by over half.", "Where the asymmetry is near 1, the signs and Vzz's axis say little."], "structure": {"cell": {"a": 9.684, "b": 10.119, "c": 15.991}, "sites": [["Ba", "8f", 0.25, 0.25, 0.25], ["Ba", "8g", 0.2396, 0, 0], ["Pt", "8i", 0, 0, 0.3242], ["Sb", "8i", 0, 0, 0.1632], ["Sb", "16m", 0, 0.217, 0.4119]], "relaxed_in": "r²SCAN+rVV10", "starting_structure": "a calculated one from the Alexandria database"}, "values": {"sites": {"Sb1": {"isomer_shift_mm_per_s": -0.77, "quadrupole_coupling_mm_per_s": -20.51, "Vzz_1e21_V_per_m2": 46.8, "asymmetry": 0.22, "Vzz_axis": "along b"}, "Sb2": {"isomer_shift_mm_per_s": -0.02, "quadrupole_coupling_mm_per_s": 10.24, "Vzz_1e21_V_per_m2": -23.4, "asymmetry": 0.91, "Vzz_axis": "along a"}}, "mean_isomer_shift_mm_per_s": -0.27}, "ground_state": {"method": "r²SCAN+rVV10", "program": "dft", "energy_above_hull_meV_per_atom": 101, "magnetic_order": "none"}, "notes_on_the_results": {"notes": ["By Löwdin's projections, Sb1's valence shell holds 1.63 s and 3.53 p electrons, of which the p orbital along the axis of Vzz holds 0.88 electrons, and the two across it 1.32 each on average; Sb2's valence shell holds 1.59 s and 3.49 p electrons, of which the p orbital along the axis of Vzz holds 1.36 electrons, and the two across it 1.06 each on average. These counts move charge from anions to cations, so they compare only between sites with like neighbours, and to about 0.03 electron. In our tests such counts followed large changes of a gradient, but not always those of about 10%. In a few test crystals an s electron was worth about −19 mm/s of shift, and a p electron +1."]}, "run_times": {"this_property": ["r²SCAN+rVV10 single point with electric field gradients, 2 runs (12 atoms): 16 s (245 k-points) and 24 s (512 k-points) on 16 vCPUs (Intel Xeon).", "r²SCAN+rVV10 single point (12 atoms, 245 k-points): 20 s on 16 vCPUs (Intel Xeon).", "Together these used 16 vCPU-minutes."]}}